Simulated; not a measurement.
{"formula": "Mg2ZnSnF8", "space_group": "Cmmm", "property": "spin–orbit splittings at the band edges", "method": {"name": "r²SCAN with spin–orbit coupling", "program": "dft", "known_error": "In our tests on 11 semiconductors with no atom heavier than tellurium, r²SCAN's split-off energies were typically 5% under the measured ones (in Carrier and Wei, arXiv:cond-mat/0403409), while its gaps are usually too narrow, and its spin splittings have had only one test against measurement (Sakano et al., arXiv:1205.3005)."}, "notes": ["The bands, and so the gap, were made self-consistent with spin–orbit coupling, with no atom moved.", "The crystal has an inversion, which with time reversal keeps every level twofold, so no band's spins are split.", "Coordinates of k are in the reciprocal axes of the conventional cell.", "The remaining notes are on the crystal's structure and ground state.", "The gap of a halide in r²SCAN is typically 25 to 35% too narrow, by our tests."], "values": {"r²SCAN_gap_without_the_coupling_eV": 3.89, "r²SCAN_gap_with_the_coupling_eV": 3.87, "valence_top_at": "zone-boundary point k = (0.5, 0.5, 0.5)", "conduction_bottom_at": "zone-boundary point k = (0, 0, 0.5)", "valence_spin_splitting_meV": 0, "valence_spin_splitting_coefficient_α_eV_Å": 0, "conduction_spin_splitting_meV": 0, "conduction_spin_splitting_coefficient_α_eV_Å": 0}, "structure": {"cell": {"a": 6.832, "b": 6.98, "c": 6.494}, "sites": [["Mg", "4k", 0, 0, 0.2362], ["Zn", "2b", 0.5, 0, 0], ["Sn", "2c", 0.5, 0, 0.5], ["F", "4i", 0, 0.1946, 0], ["F", "4j", 0, 0.1689, 0.5], ["F", "8o", 0.2877, 0, 0.216]], "relaxed_in": "r²SCAN", "starting_structure": "a calculated one from the Alexandria database"}, "ground_state": {"method": "r²SCAN", "program": "dft", "energy_above_hull_meV_per_atom": 103, "magnetic_order": "none"}, "notes_on_the_results": {"notes": ["Without the coupling, neither edge is a threefold level that lies clear of the other bands, so no split-off energy is given."]}, "run_times": {"this_property": ["r²SCAN+SOC single point with band energies (12 atoms, 72 k-points, with a search for the band edges over many further k-points): 10 s on 16 vCPUs (AMD EPYC)."]}}